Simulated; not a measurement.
{"material": "amorphous SiO₂/largely crystalline HfO₂ with an oxide layer of 75% Pb and 25% Sr", "family": "dipole layers between amorphous silica and largely crystalline hafnia", "design": {"dopant": "Pb", "codopant": "Sr", "share": 25}, "added_cations_1e14_per_cm2": {"Pb": 5.44, "Sr": 1.81}, "method": "Learned potentials made this structure. NEP89 quenched the two films, and PET-MAD relaxed them, and then, with every mass set to 25 u, melted the middle of the stack at 5000 K, held it at 3200 K for 4.5 ps, cooled it to 1400 K in 9 ps and then to 100 K, and relaxed it. r²SCAN at 500 eV (PAW, Γ point, dipole correction) then relaxed it for up to 12 steps, towards 0.12 eV/Å. Atoms tagged 0 stayed where the potentials put them, and those tagged 2 moved as one body. The undoped stacks' and crystalline oxides' values were calculated beforehand in the DFT code, with the same PAW files. A threshold shift is the vacuum step of a blank, which is the same stack with a layer of HfO₂, less this stack's.", "check_against_measurements": "This method missed its check: for six elements, differences between mean shifts were 0.32 V off, where 0.25 was allowed and predicting no change gives 0.44. That supports a large change's direction, and not its size. The other quantities are unchecked. No measured shift was compared for Pb. Measured with Sr alone, in other stacks: the most negative of five caps of unknown dose (Kirsch et al., Applied Physics Letters, 2008), whose shifts were 0.25 to 0.6 V in size (Sivasubramani et al., VLSI Symposium 2007).", "limits": "There is no silicon channel, gate metal or fixed charge, and the layer was put at the interface by hand. The potentials have no explicit long-range electrostatics. PET-MAD's energies favour large dipoles more than r²SCAN's do, so it probably exaggerates differences between layers. The slab's free faces can set its gap. The melt's height is fixed by an assumed volume for each oxide, which the added thickness mostly repeats.", "note": "This is one small glass. Its step scatters from glass to glass by 0.6 to 1.2 V, depending on the layer, so only the mean of many is a prediction. A state's shares are as the DFT code divides it among the atoms, and another division would give other shares.", "zero_of_the_shifts": "The blank only adds HfO₂ to HfO₂, which should shift nothing, yet its vacuum step lies 0.26 ± 0.05 V from that of the stack with no layer, for an unknown cause. So the zero of these shifts is unsure by about that much, and those from the blank were mostly more negative than the measured ones.", "threshold_shift_of_all_cells_V": {"mean": -1.01, "standard_error": 0.082, "cells": 128, "mean_from_the_stack_with_no_layer": -0.745}, "r2SCAN": {"vacuum_step_hafnia_less_silica_eV": -1.068, "slab_gap_eV": 3.183, "highest_filled_state_shares": {"Si": 0.0, "O": 0.92, "Hf": 0.03, "Sr": 0.01, "Pb": 0.04}, "lowest_empty_state_shares": {"Si": 0.02, "O": 0.39, "Hf": 0.01, "Sr": 0.02, "Pb": 0.55}, "threshold_shift_V": -0.325, "largest_force_left_eV_per_angstrom": 0.263, "dopants": {"Pb": {"effective_coordination_number": 2.91, "oxygen_bond_angstrom": 2.26, "share_of_its_oxygens_on_Si": 0.47, "share_of_its_oxygens_on_Hf": 0.65}, "Sr": {"effective_coordination_number": 5.03, "oxygen_bond_angstrom": 2.478, "share_of_its_oxygens_on_Si": 0.56, "share_of_its_oxygens_on_Hf": 0.67}}, "Si_O_Si_bridges": 43, "oxygens_on_one_Si": 10, "O_O_bonds": 0}, "structure_from_the_learned_potentials": {"cell_angstrom": [10.5, 10.5, 29.0], "elements": "Si O O O O O O O O O Si Si O Si O O O O O Si O O Si Si Si O O Si O O O O O Si Si Si Si O O O Si O Si O O Si O Si O O O O O O O Si Si O O Si O Si Si O O Si O O O O O Si Hf Hf O Hf Hf O O O Hf O Hf O O O O O O O O O O O Hf Hf O O O O O O O O O O O Hf O O O Hf O Hf Hf O Hf O O Hf O Hf Hf O O Hf O O Hf O O Hf Hf O Hf O O O Hf O Hf O O Hf Sr Pb Pb Sr Pb O O Pb O O O O O O Pb Pb", "tags": "0100100000001111101000011001101000111101010101101010101100100110000111101112121222122222222111221122211212211212121112121222111221112121111212211111111111111111", "positions_angstrom": [[1.001, 0.464, 6.044], [0.592, 9.121, 9.795], [0.733, 9.462, 5.418], [10.414, 1.648, 5.703], [2.123, 9.754, 11.796], [9.079, 9.995, 8.382], [3.467, 5.588, 7.257], [7.79, 6.24, 5.056], [2.524, 7.428, 5.431], [0.857, 7.606, 7.369], [3.625, 1.691, 6.508], [9.263, 5.832, 5.639], [9.151, 2.28, 12.097], [2.378, 0.343, 12.942], [6.284, 1.946, 12.158], [9.414, 7.994, 15.057], [9.684, 8.283, 17.688], [1.061, 4.887, 7.606], [9.976, 9.546, 12.246], [0.24, 6.236, 7.999], [2.949, 3.075, 6.995], [9.174, 3.035, 7.736], [0.988, 7.881, 5.767], [9.099, 7.31, 16.515], [2.54, 3.859, 10.878], [4.939, 6.402, 5.108], [7.831, 2.153, 5.678], [0.146, 1.927, 11.474], [0.315, 6.278, 9.626], [4.55, 7.909, 7.189], [4.703, 1.564, 10.083], [6.599, 3.22, 7.736], [0.977, 0.293, 7.65], [2.572, 4.368, 7.869], [7.628, 2.76, 11.566], [0.056, 10.4, 8.949], [0.753, 6.038, 11.208], [7.29, 9.09, 10.254], [10.41, 6.859, 5.047], [5.643, 7.993, 12.046], [3.802, 6.824, 6.224], [7.698, 2.387, 9.992], [9.294, 2.764, 6.112], [8.102, 4.833, 9.316], [5.089, 1.95, 5.84], [5.766, 8.466, 10.536], [3.012, 4.037, 9.364], [7.906, 3.385, 8.713], [1.125, 3.105, 10.916], [3.947, 0.714, 7.742], [3.863, 0.943, 12.623], [9.305, 6.053, 7.263], [10.468, 1.04, 10.124], [6.349, 5.993, 7.218], [2.232, 5.347, 11.438], [4.721, 1.9, 11.655], [7.565, 9.588, 8.712], [6.233, 4.165, 5.282], [1.017, 7.485, 11.85], [6.339, 5.727, 5.612], [6.504, 0.295, 8.487], [4.949, 0.397, 8.982], [0.742, 9.001, 11.412], [2.498, 0.951, 5.597], [7.126, 8.416, 7.693], [6.422, 2.822, 6.149], [9.533, 4.225, 5.387], [10.083, 5.263, 11.941], [5.673, 7.153, 9.526], [3.826, 3.304, 11.727], [4.708, 9.524, 9.852], [5.906, 7.376, 7.924], [1.678, 3.02, 19.703], [8.62, 2.985, 19.868], [6.969, 1.908, 19.497], [8.724, 7.178, 23.524], [5.154, 8.398, 19.808], [1.72, 8.432, 21.94], [3.403, 4.381, 20.222], [1.724, 0.457, 22.135], [3.473, 9.844, 22.424], [5.223, 8.432, 21.942], [7.022, 5.384, 18.268], [10.476, 6.028, 23.948], [3.473, 3.221, 23.895], [8.723, 5.705, 22.138], [10.473, 8.468, 23.897], [5.221, 3.181, 21.939], [6.969, 3.22, 23.894], [6.972, 8.47, 23.9], [3.474, 0.781, 23.949], [8.822, 4.23, 18.358], [5.012, 4.351, 18.199], [8.648, 10.35, 18.761], [3.473, 4.593, 22.424], [10.473, 9.843, 22.426], [1.826, 1.636, 18.098], [3.291, 3.375, 15.463], [10.474, 3.22, 23.893], [6.972, 0.781, 23.953], [1.724, 3.183, 21.939], [6.958, 9.138, 20.306], [3.409, 1.863, 20.151], [3.474, 6.03, 23.951], [4.992, 9.625, 18.228], [8.722, 8.432, 21.942], [5.225, 0.456, 22.134], [10.367, 5.754, 18.783], [3.691, 5.953, 16.595], [5.222, 5.707, 22.135], [3.445, 7.181, 20.142], [6.973, 9.843, 22.428], [0.113, 9.66, 20.249], [1.725, 7.177, 23.522], [5.162, 2.951, 19.708], [5.496, 6.735, 18.743], [3.438, 0.456, 18.69], [8.722, 0.456, 22.139], [10.421, 0.347, 16.43], [5.224, 1.928, 23.522], [8.34, 6.627, 19.151], [8.723, 1.928, 23.524], [5.222, 7.178, 23.524], [6.971, 6.031, 23.948], [5.618, 5.267, 14.402], [0.078, 0.294, 18.368], [10.338, 1.939, 19.603], [10.474, 0.78, 23.949], [1.724, 1.93, 23.522], [1.839, 9.584, 18.209], [0.031, 7.171, 20.185], [1.712, 8.253, 19.823], [6.972, 4.594, 22.424], [0.05, 4.371, 20.31], [10.474, 4.593, 22.423], [2.284, 10.384, 14.464], [6.873, 4.366, 20.198], [1.713, 6.848, 18.293], [8.85, 8.525, 19.748], [1.726, 5.708, 22.132], [4.834, 4.391, 16.041], [3.469, 8.471, 23.894], [8.722, 3.182, 21.94], [3.498, 5.788, 18.719], [1.44, 1.851, 15.526], [8.232, 6.07, 11.007], [8.328, 9.264, 13.555], [1.176, 8.815, 15.931], [7.868, 4.995, 14.829], [7.587, 6.701, 16.56], [1.096, 1.427, 12.747], [1.738, 5.161, 15.881], [3.451, 9.669, 20.313], [1.634, 4.389, 18.155], [6.818, 4.092, 16.528], [4.807, 1.769, 18.028], [10.075, 5.985, 16.674], [7.285, 4.268, 12.046], [5.058, 5.718, 12.305], [6.795, 0.527, 17.6]]}, "structure_after_r2SCAN": {"cell_angstrom": [10.5, 10.5, 29.0], "elements": "Si O O O O O O O O O Si Si O Si O O O O O Si O O Si Si Si O O Si O O O O O Si Si Si Si O O O Si O Si O O Si O Si O O O O O O O Si Si O O Si O Si Si O O Si O O O O O Si Hf Hf O Hf Hf O O O Hf O Hf O O O O O O O O O O O Hf Hf O O O O O O O O O O O Hf O O O Hf O Hf Hf O Hf O O Hf O Hf Hf O O Hf O O Hf O O Hf Hf O Hf O O O Hf O Hf O O Hf Sr Pb Pb Sr Pb O O Pb O O O O O O Pb Pb", "tags": "0100100000001111101000011001101000111101010101101010101100100110000111101112121222122222222111221122211212211212121112121222111221112121111212211111111111111111", "positions_angstrom": [[1.001, 0.464, 6.044], [0.692, 9.248, 9.847], [0.733, 9.462, 5.418], [10.414, 1.648, 5.703], [2.017, 9.649, 12.108], [9.079, 9.995, 8.382], [3.467, 5.588, 7.257], [7.79, 6.24, 5.056], [2.524, 7.428, 5.431], [0.857, 7.606, 7.369], [3.625, 1.691, 6.508], [9.263, 5.832, 5.639], [9.102, 2.335, 12.039], [2.301, 0.475, 12.965], [6.212, 1.982, 12.136], [8.793, 9.245, 14.885], [9.001, 9.404, 17.542], [1.061, 4.887, 7.606], [9.837, 9.758, 12.113], [0.24, 6.236, 7.999], [2.949, 3.075, 6.995], [9.174, 3.035, 7.736], [0.988, 7.881, 5.767], [8.484, 8.502, 16.275], [2.463, 3.939, 10.845], [4.939, 6.402, 5.108], [7.831, 2.153, 5.678], [0.06, 2.037, 11.294], [0.274, 6.321, 9.616], [4.55, 7.909, 7.189], [4.686, 1.632, 10.043], [6.599, 3.22, 7.736], [0.977, 0.293, 7.65], [2.572, 4.368, 7.869], [7.549, 2.831, 11.555], [0.052, 10.423, 8.936], [0.631, 6.068, 11.207], [7.261, 9.105, 10.256], [10.41, 6.859, 5.047], [5.579, 8.078, 12.037], [3.802, 6.824, 6.224], [7.636, 2.405, 9.992], [9.294, 2.764, 6.112], [8.117, 4.825, 9.33], [5.089, 1.95, 5.84], [5.718, 8.5, 10.517], [3.041, 4.119, 9.369], [7.906, 3.385, 8.713], [1.016, 3.239, 10.738], [3.947, 0.714, 7.742], [3.819, 0.922, 12.539], [9.305, 6.053, 7.263], [10.362, 1.162, 9.966], [6.349, 5.993, 7.218], [2.137, 5.417, 11.443], [4.65, 1.948, 11.62], [7.565, 9.588, 8.712], [6.233, 4.165, 5.282], [0.734, 7.518, 11.884], [6.339, 5.727, 5.612], [6.504, 0.295, 8.487], [4.952, 0.435, 8.979], [0.632, 9.069, 11.48], [2.498, 0.951, 5.597], [7.126, 8.416, 7.693], [6.422, 2.822, 6.149], [9.533, 4.225, 5.387], [10.006, 5.207, 11.916], [5.644, 7.185, 9.521], [3.696, 3.314, 11.725], [4.679, 9.573, 9.85], [5.906, 7.376, 7.924], [1.015, 4.464, 19.601], [8.0, 4.491, 19.705], [6.339, 3.35, 19.324], [8.086, 8.653, 23.361], [4.524, 9.891, 19.619], [1.082, 9.908, 21.776], [2.719, 5.852, 20.079], [1.085, 1.933, 21.971], [2.835, 11.32, 22.26], [4.584, 9.908, 21.778], [6.334, 6.846, 18.165], [9.838, 7.504, 23.784], [2.834, 4.697, 23.731], [8.085, 7.181, 21.974], [9.835, 9.943, 23.733], [4.583, 4.657, 21.775], [6.331, 4.696, 23.73], [6.334, 9.946, 23.736], [2.836, 2.256, 23.785], [8.22, 5.755, 18.205], [4.419, 5.836, 18.226], [8.062, 11.689, 18.417], [2.835, 6.068, 22.26], [9.835, 11.318, 22.262], [1.181, 3.113, 18.002], [2.642, 4.15, 15.333], [9.835, 4.695, 23.729], [6.334, 2.256, 23.789], [1.085, 4.658, 21.775], [6.327, 10.634, 20.134], [2.835, 3.306, 19.99], [2.836, 7.506, 23.787], [4.431, 11.214, 18.098], [8.084, 9.908, 21.778], [4.587, 1.932, 21.97], [9.737, 7.222, 18.589], [2.93, 6.744, 16.417], [4.584, 7.182, 21.971], [2.834, 8.638, 19.968], [6.334, 11.318, 22.264], [-0.52, 11.127, 20.044], [1.086, 8.653, 23.358], [4.572, 4.391, 19.625], [4.792, 8.273, 18.432], [2.813, 1.952, 18.492], [8.084, 1.932, 21.975], [9.949, 1.595, 16.225], [4.585, 3.403, 23.358], [7.571, 8.086, 19.116], [8.085, 3.404, 23.36], [4.584, 8.653, 23.36], [6.333, 7.507, 23.784], [5.064, 5.688, 14.468], [-0.488, 1.758, 18.156], [9.646, 3.396, 19.407], [9.835, 2.256, 23.785], [1.086, 3.405, 23.358], [1.258, 11.037, 18.07], [-0.593, 8.625, 20.004], [1.104, 9.71, 19.682], [6.333, 6.069, 22.26], [-0.626, 5.829, 20.17], [9.836, 6.069, 22.259], [2.091, 10.96, 14.535], [6.256, 5.805, 20.082], [1.128, 8.334, 18.099], [8.201, 9.959, 19.573], [1.088, 7.183, 21.968], [4.138, 5.066, 16.227], [2.831, 9.947, 23.73], [8.084, 4.657, 21.776], [2.853, 7.216, 18.539], [0.934, 2.617, 14.793], [8.132, 6.061, 11.052], [7.885, 9.903, 12.982], [0.639, 9.757, 16.04], [7.288, 5.792, 15.032], [7.012, 7.793, 16.36], [1.083, 1.532, 12.476], [1.034, 5.825, 15.785], [2.832, 11.142, 20.132], [0.932, 5.84, 18.112], [6.202, 5.134, 16.741], [4.089, 3.398, 17.712], [9.586, 7.287, 16.431], [7.174, 4.306, 12.06], [4.779, 5.895, 12.327], [6.246, 2.023, 17.385]]}, "run_times": ["melt and quench of 2 cells with the learned potential PET-MAD, 64 runs (160 atoms): 2,044 to 4,398 s each on 4 vCPUs (AMD EPYC, Intel Xeon).", "r²SCAN relaxation, 128 runs (160 atoms): 132 to 1,260 s each on 16 vCPUs (AMD EPYC, Intel Xeon).", "HSE06 single point, 4 runs (160 atoms): 402 to 963 s each on 16 vCPUs (AMD EPYC, Intel Xeon)."]}